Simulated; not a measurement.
{"formula": "BaMg2As2", "space_group": "P-3m1", "property": "point defect", "of": {"defect": "interstitial Mg"}, "method": {"name": "HSE06 supercell at one k-point, with the atoms held where r²SCAN+rVV10 left them after a search in PBEsol, and corrected for its size", "program": "VASP 6.6.1, with our DFT code for the band gap and the permittivities, and pydefect 0.10.1 for the correction", "known_error": "This sort of defect wasn't checked systematically, but donors' levels deeper than 0.1 eV were 0.3 eV from measured ones on average, and anion vacancies' 0.5 eV."}, "notes": ["Charges from +2 to 0 were calculated, in a supercell of 50 atoms whose images lie 10.9 Å apart. There, at one mean-value k-point, away from Γ, VASP relaxed six defect structures with PBEsol, and then, with r²SCAN+rVV10, the best at each charge that the defect held. A relaxation stops, often at its first step in the second functional, once it is predicted to gain under 4 meV more in the first or 8 meV in the second, and that gain is counted. One that runs out of steps may have up to 50 meV left. The size correction (after Kumagai and Oba) uses a static permittivity of 13.5 to 15.6 by axis.", "Only its likeliest places were calculated, so a lower one may have been missed. Only the nearest neighbours are listed, so longer bonds may be left out.", "A shallow level's depth isn't the hybrid's own, since the model takes its mass and permittivity from the study in r²SCAN.", "The remaining notes are on the crystal's structure and ground state.", "The gap in r²SCAN+rVV10 is typically 20 to 30% too narrow, by our tests."], "caution": "Some of these results are doubtful; see the notes after them.", "values": {"host_band_gap_eV": 1.67, "stable_charges": [2, 1, 0], "further_charges_may_be_stable": true, "transition_levels": [{"charges": "+2/+1", "above_valence_band_eV": 1.57, "below_conduction_band_eV": 0.1, "kind": "shallow donor"}, {"charges": "+1/0", "above_valence_band_eV": 1.64, "below_conduction_band_eV": 0.03, "kind": "shallow donor"}]}, "structure": {"cell": {"a": 4.47, "c": 7.724}, "sites": [["Ba", "1a", 0, 0, 0], ["Mg", "2d", "1/3", "2/3", 0.3772], ["As", "2d", "1/3", "2/3", 0.7265]], "relaxed_in": "r²SCAN+rVV10", "starting_structure": "a calculated one from the Materials Project"}, "ground_state": {"method": "r²SCAN+rVV10", "program": "our DFT code", "energy_above_hull_meV_per_atom": 0, "magnetic_order": "none"}, "notes_on_the_results": {"notes": ["VASP then ran HSE06 on two of the defect's structures and on the perfect cell, with the atoms held. Those are the states that were stable in r²SCAN or might become so, and the hybrid hasn't tested any other charge. The valence-band top is the perfect cell's highest level, moved by r²SCAN's step from its k-point to the true top, and the gap of 1.7 eV is HSE06's by our DFT code.", "As the Fermi level rises through the gap, the defect's charge goes from +2 to +1, then 0. (+2/+1) is shallow: no deeper state of its electron was found, and a hydrogen-like model with a calculated band mass of 0.38 free-electron masses binds it by roughly 0.1 eV. (+1/0) is shallow: no deeper state of its electron was found, and a hydrogen-like model with a calculated band mass of 0.38 free-electron masses binds it by roughly 0.026 eV. No negative state was found to be stable in the gap.", "Counting from the valence-band top, the study from r²SCAN+rVV10's energies, in the same gap, has (+2/+1) shallow, about 0.1 eV from the conduction-band bottom by a hydrogen-like model; (+1/0) shallow, about 0.026 eV from the conduction-band bottom by a hydrogen-like model.", "At a charge of +2, it has 6 Mg at 2.94 Å, 6 As at 2.96 to 3.02 Å and 2 Ba at 3.88 to 3.92 Å.", "In HSE06 some of the charge is in a band at a charge of +1, so that state is left out.", "No run was made at a negative charge, since the search stops where PBEsol shows no level of the defect's own for more electrons, so such a state isn't ruled out.", "These further numbers aren't settled. A state at a charge of +1 isn't counted, since some of the charge is in a band. If it is counted, then by HSE06's own states, at +2 and +1, (+2/+1) lies 0.24 eV below the conduction-band bottom. The energy of so spread an electron depends on the cell. At its one k-point, the perfect crystal's lowest empty level lies 0.36 eV above the conduction-band bottom, and the electron gains up to 0.10 eV by exchange with itself."]}, "run_times": {"this_property": ["Our DFT code, r²SCAN single point, 2 runs (5 atoms): 5 s (75 k-points) and 10 s (375 k-points) on 4 vCPUs (AMD EPYC).", "Our DFT code, r²SCAN single point with band energies, 4 runs (5 atoms): from 6 s (75 k-points, bands at 12 k-points) to 11 s (75 k-points, bands at 68 k-points) on 4 vCPUs (AMD EPYC), summing to 33 s.", "Our DFT code, HSE06 single point with band energies (5 atoms, 144 k-points, bands at 1 k-point): 24 s on 16 vCPUs (AMD EPYC).", "Our DFT code, r²SCAN DFPT Γ-point phonons, permittivity and Born charges with their ground state (5 atoms, 144 k-points, 320-point k-mesh for the density and further k-points of its own for the field's response): 25 s on 16 vCPUs (AMD EPYC).", "pydefect, finite-size charge corrections, 7 runs: 2 to 3 s each on 4 vCPUs, summing to 15 s.", "Its runs, timed or not, include those on the perfect crystal, and the semilocal search for the defect's structures."]}}